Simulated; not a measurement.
{"formula": "AgMg2InSe4", "space_group": "I-42m", "property": "Seebeck coefficient against doping and temperature", "of": {"carriers": "holes"}, "method": {"name": "Boltzmann equation at a constant relaxation time, on HSE06's bands with spin–orbit coupling, as our own script fitted them to its levels and r²SCAN's", "program": "The DFT code and BoltzTraP2 26.3.1"}, "notes": ["BoltzTraP2 interpolated the bands from 104 k-points that symmetry leaves distinct, and misses further points near the edges by about 1 meV.", "Each mass is that of one parabolic band with as many holes and the same conductivity or Seebeck coefficient.", "The values without an axis are for grains of all orientations side by side.", "While one sign of carrier conducts, the coefficient depends on how the relaxation time changes with energy, and not on its length. The second set of values has scattering in proportion to the density of states, which in doped crystals missed measurements by more, nearly always falling short, and sometimes had the wrong sign.", "Doping only moves the Fermi level in the static crystal's bands, which is crude at 10²¹ per cm³. Phonon drag and polarons are left out, and whether the crystal can be so doped or so heated isn't calculated.", "The remaining notes are on the crystal's structure and ground state.", "r²SCAN+rVV10 puts Cu's and Ag's filled d levels too high, so such a compound's gap is typically 0.6 to 1.1 eV too narrow, and can close."], "caution": "Some of these results are doubtful; see the notes after them.", "structure": {"cell": {"a": 6.051, "c": 11.708}, "sites": [["Ag", "2a", 0, 0, 0], ["Mg", "4d", 0, 0.5, 0.25], ["In", "2b", 0, 0, 0.5], ["Se", "8i", 0.2457, 0.2457, 0.371]], "relaxed_in": "r²SCAN+rVV10", "starting_structure": "a calculated one from the Alexandria database"}, "values": {"net_doping_per_cm3": [1e+18, 1e+19, 1e+20, 1e+21], "seebeck_coefficient_microvolt_per_K": {"300 K": [562, 366, 187, 73], "600 K": [682, 484, 292, 135], "900 K": [749, 551, 355, 176]}, "seebeck_coefficient_with_scattering_by_density_of_states_microvolt_per_K": {"300 K": [459, 268, 114, 21], "600 K": [584, 387, 200, 55], "900 K": [654, 456, 262, 94]}, "seebeck_coefficient_by_axis_microvolt_per_K": {"a": {"300 K": [561, 366, 188, 74], "600 K": [683, 485, 294, 136], "900 K": [751, 552, 357, 178]}, "c": {"300 K": [564, 368, 187, 71], "600 K": [680, 482, 290, 132], "900 K": [745, 547, 351, 171]}}, "conductivity_over_relaxation_time_1e18_per_ohm_m_s": {"300 K": [0.025, 0.25, 2.4, 20], "600 K": [0.022, 0.22, 2.1, 18], "900 K": [0.018, 0.18, 1.8, 16]}, "conductivity_over_relaxation_time_by_axis_1e18_per_ohm_m_s": {"a": {"300 K": [0.027, 0.27, 2.6, 22], "600 K": [0.023, 0.23, 2.3, 20], "900 K": [0.019, 0.19, 1.9, 17]}, "c": {"300 K": [0.022, 0.22, 2.1, 17], "600 K": [0.019, 0.19, 1.8, 15], "900 K": [0.015, 0.15, 1.5, 13]}}, "fermi_level_below_the_valence_band_top_eV": {"300 K": [-0.09, -0.03, 0.04, 0.18], "600 K": [-0.26, -0.14, -0.02, 0.15], "900 K": [-0.46, -0.28, -0.1, 0.11]}, "conductivity_mass_in_electron_masses": {"300 K": [1.1, 1.1, 1.2, 1.4], "600 K": [1.3, 1.3, 1.3, 1.5], "900 K": [1.6, 1.6, 1.6, 1.8]}, "seebeck_mass_in_electron_masses": {"300 K": [1.7, 1.7, 1.9, 2.5], "600 K": [2.2, 2.2, 2.2, 2.6], "900 K": [2.4, 2.4, 2.4, 2.6]}, "highest_power_factor_over_relaxation_time_1e10_W_per_m_K2_s": {"300 K": 11, "600 K": 33, "900 K": 49}, "doping_at_that_power_factor_per_cm3": {"300 K": 1e+21, "600 K": 1e+21, "900 K": 1e+21}, "seebeck_coefficient_at_that_power_factor_microvolt_per_K": {"300 K": 73, "600 K": 135, "900 K": 176}, "with_a_coefficient_of_at_least_100_microvolt_per_K": {"highest_power_factor_over_relaxation_time_1e10_W_per_m_K2_s": {"300 K": 10}, "doping_at_that_power_factor_per_cm3": {"300 K": 5e+20}, "seebeck_coefficient_at_that_power_factor_microvolt_per_K": {"300 K": 100}}, "gap_of_these_bands_eV": 2.13}, "ground_state": {"method": "r²SCAN+rVV10", "program": "dft", "energy_above_hull_meV_per_atom": 17, "magnetic_order": "none"}, "notes_on_the_results": {"notes": ["The bands are r²SCAN's, corrected by a fit to HSE06's own levels at 37 k-points. Near the edges the fit misses a point that is left out of it by about 2 meV, on average.", "The bands have a gap of 2.13 eV, against a gap of 1.66 eV in r²SCAN with spin–orbit coupling.", "Within 0.3 eV of their top, the valence bands have maxima at Γ (one valley) and at Γ (one valley, 0.03 eV lower).", "The highest power factor is sought among the dopings of 10¹⁷ to 10²¹ per cm³ that give the coefficient the carriers' own sign, and leave the Fermi level within 0.5 eV of the gap. At 300, 600 and 900 K it is still rising at one of those limits. At 300 K its coefficient is under 100 μV/K in size, so the carriers' own conduction of heat would leave a poor thermoelectric."], "on_the_method": {"known_error": "In our only tests with gaps over 1 eV in r²SCAN, on three oxides and TiCoSb, whose gaps reach 2.2 eV, it fell short of all 14 measured coefficients, typically by a third."}}, "run_times": {"this_property": ["r²SCAN single point, 2 runs (8 atoms): 8 s (75 k-points) and 13 s (200 k-points) on 4 vCPUs (AMD EPYC).", "r²SCAN single point with band energies, 2 runs (8 atoms, 75 k-points): 8 s (bands at 3 k-points) and 15 s (bands at 49 k-points) on 4 vCPUs (AMD EPYC).", "r²SCAN+SOC single point with band energies, 3 runs (8 atoms, 75 k-points): from 12 s (bands at 16 k-points) to 34 s (bands at 95 k-points) on 16 vCPUs (AMD EPYC), summing to 68 s.", "r²SCAN+SOC single point with band energies, 2 runs (8 atoms, 75 k-points): 26 s (bands at 3 k-points) and 31 s (bands at 5 k-points) on 4 vCPUs (AMD EPYC).", "Gaussian-process model of a hybrid's correction to the bands, 3 runs: 1 to 2 s each on 4 vCPUs (AMD EPYC), summing to 4 s.", "HSE06+SOC single point with band energies, 2 runs (8 atoms, 16 k-points, light settings): 2.6 min (bands at 14 k-points) and 3.5 min (bands at 18 k-points) on 16 vCPUs (AMD EPYC).", "BoltzTraP2, band interpolation and Boltzmann transport (8 atoms, 10 bands, 104 irreducible k-points): 6 s on 4 vCPUs (AMD EPYC).", "BoltzTraP2, band interpolation and search for valleys (8 atoms, 10 bands, 104 irreducible k-points): 7 s on 4 vCPUs (AMD EPYC).", "Together these used 2.1 vCPU-hours."]}}